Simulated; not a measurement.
{"material": "Pt(111) on Nb₂O₅(111) (B-type pentoxide structure)", "family": "metal films on oxides and halides", "design": {"metal": "Pt(111)", "substrate": "Nb2O5(111)"}, "interface": "Pt(111) on Nb₂O₅(111) (B-type pentoxide structure)", "metal_structure": "fcc", "model": "A clean film on a clean face, at 0 K. It is strained to a common cell with at least six of its atoms to a layer, and never to a smaller one or a multiple of that, even where the two lattices match, so it usually meets the face at many different sites. The work of adhesion is the work to part them, or twice the metal's surface energy if that is less. The contact angle follows from it by the Young–Dupré equation.", "method": "r²SCAN+rVV10 with PAW at 450 eV, in the DFT code. The learned potential PET-MAD searched for the face's reconstruction and the film's placing, and DFT relaxed the lowest that it found, with the ceramic's lower half held and the film's outer layers rigid. There is no dipole correction. Each material's crystal and surface energy, and an insulator's band edges, were calculated once beforehand, and aren't among this design's timed runs.", "check_against_measurements": {"summary": "The work of adhesion was compared with published wetting, mostly read at second hand (Harding 1970, Ogino 1973, Li 1992, Gladkikh 2015, and others). Nearly all is of liquid drops, whose works were divided by 0.78, the median ratio of the liquids' measured tensions to the calculated surface energies. On 46 pairs, changes were 0.73 J/m² off, against 0.84 for predicting none, but changes of substrate alone were no better than predicting none, and Fe, Co and Ni on silica came out about 1 J/m² too low. So the least change is supported only for a change of metal. A single contact angle, fitted to all pairs, does better, at 0.60. Pairs that reacted in the laboratory were left out, though some are allowed here, such as Ti on MgO. The angle was not scored, and the height and the barrier are unchecked. Three pairs that were found later, on Y₂O₃ and BaTiO₃, were missed by 0.4 to 0.6 J/m², and leave those figures nearly as they are. Only 16 of the listed crystals were compared, so the rest are unchecked, as are films of Sb, Bi and compounds.", "properties": {"work of adhesion": {"bar": "missed, with an error in a change of 0.73 J/m² where at most 0.45 was allowed, and 73% of signs right where 80% were needed", "least_change_taken_as_resolved": "0.8 J/m²"}}, "failed": {"a work of adhesion's change between two substrates": "an error in a change of 0.68 J/m², against a bar of 0.45 and 0.60 for predicting no change"}}, "warnings": ["There is no Hubbard U, and no spin unless the metal is a magnet, so electrons that pass to the oxide's cations are poorly described."], "work_of_adhesion_J_per_m2": 0.99, "work_to_part_J_per_m2": 0.99, "work_to_part_before_sides_relax_J_per_m2": 1.65, "work_to_part_by_PET_MAD_J_per_m2": 0.58, "given_back_as_sides_relax_J_per_m2": {"film": 0.07, "ceramic": 0.59}, "contact_angle_degrees": 122, "metal_surface_energy_J_per_m2": 2.1, "ceramic_surface_energy_mean_of_both_faces_J_per_m2": 0.99, "first_layer_above_highest_ceramic_atom_angstrom": 1.96, "first_layer_to_nearest_ceramic_atom": {"Pt–O": {"least_angstrom": 2.01, "mean_angstrom": 2.73, "film_atoms": 15, "film_atoms_near_the_least": 5, "near_means_within_angstrom": 0.35}, "Pt–Nb": {"least_angstrom": 2.64, "mean_angstrom": 3.4, "film_atoms": 15, "film_atoms_near_the_least": 3, "near_means_within_angstrom": 0.35}}, "in_the_top_angstrom_of_a_cell_of_the_bare_face": "5 O and 2 Nb", "area_angstrom2": 100.8, "film_principal_strains": [0.0365, -0.0287], "angle_as_laid_between_film_shortest_in_plane_bond_and_face_shortest_repeat_degrees": 0.0, "k_mesh": [3, 3, 1], "electron_barrier_with_HSE06_edges_eV": 1.22, "ceramic_HSE06_gap_on_its_mesh_eV": 4.18, "barrier_range_over_the_middle_atoms_eV": 0.31, "barrier_definition": "The bulk's HSE06 conduction edge, lined up on the electrostatic potential at the slab's middle atoms, less the slab's r²SCAN+rVV10 Fermi level. The range is the span of those atoms' line-ups. That span is between single sites of a thin, relaxed slab, and isn't the mean's error. In 173 test designs the innermost atoms alone moved the mean by at most about 0.25 eV.", "bulk_HSE06_and_r2SCAN_edges_seconds_on_16_CPUs": 34, "crystals": ["Nb₂O₅ is indexed in C2/c, with a = 12.775 Å, b = 4.868 Å, c = 5.549 Å, β = 105.1°, as DFT relaxed it. It started from the Crystallography Open Database's entry 1528678, which PET-MAD relaxed first."], "structure_relaxed_by_PET_MAD": {"cell_angstrom": [[6.449, 7.371, 0.0], [-7.221, 7.371, 0.0], [0.0, 0.0, 29.202]], "elements": ["O", "O", "O", "O", "O", "O", "O", "O", "Nb", "Nb", "Nb", "Nb", "O", "O", "O", "O", "Nb", "Nb", "Nb", "Nb", "O", "O", "O", "O", "O", "O", "O", "O", "O", "O", "O", "O", "O", "O", "O", "O", "Nb", "Nb", "Nb", "Nb", "O", "O", "O", "O", "Nb", "Nb", "Nb", "Nb", "O", "O", "O", "O", "O", "O", "O", "O", "O", "O", "O", "O", "O", "O", "O", "O", "Nb", "Nb", "Nb", "Nb", "O", "O", "O", "O", "Nb", "Nb", "Nb", "Nb", "O", "O", "O", "O", "O", "O", "O", "O", "Pt", "Pt", "Pt", "Pt", "Pt", "Pt", "Pt", "Pt", "Pt", "Pt", "Pt", "Pt", "Pt", "Pt", "Pt", "Pt", "Pt", "Pt", "Pt", "Pt", "Pt", "Pt", "Pt", "Pt", "Pt", "Pt", "Pt", "Pt", "Pt", "Pt", "Pt", "Pt", "Pt", "Pt", "Pt", "Pt", "Pt", "Pt", "Pt", "Pt", "Pt", "Pt", "Pt", "Pt", "Pt", "Pt", "Pt", "Pt", "Pt", "Pt", "Pt", "Pt", "Pt", "Pt", "Pt", "Pt", "Pt", "Pt", "Pt", "Pt"], "positions_angstrom": [[-4.644, 8.405, 5.5], [2.191, 8.405, 5.5], [-0.003, 7.089, 5.932], [-6.838, 7.089, 5.932], [0.567, 2.934, 6.226], [0.181, 10.305, 6.226], [-2.774, 10.184, 6.386], [-2.388, 2.813, 6.386], [-4.763, 10.003, 6.434], [2.073, 10.003, 6.434], [2.106, 6.618, 6.453], [-4.729, 6.618, 6.453], [2.406, 4.895, 5.97], [-4.43, 4.895, 5.97], [-1.462, 12.39, 7.196], [-1.076, 5.018, 7.196], [-1.288, 10.582, 7.415], [-0.902, 3.211, 7.415], [5.808, 6.946, 7.417], [-1.027, 6.946, 7.417], [3.912, 7.046, 7.075], [-2.923, 7.046, 7.075], [1.11, 6.429, 7.998], [-5.725, 6.429, 7.998], [-4.891, 9.398, 8.12], [1.944, 9.398, 8.12], [-0.643, 8.69, 8.31], [-0.257, 1.318, 8.31], [0.539, 3.811, 9.027], [0.153, 11.182, 9.027], [-2.437, 10.53, 9.089], [-2.051, 3.158, 9.089], [-1.478, 13.545, 9.51], [-1.092, 6.174, 9.51], [2.858, 5.498, 9.834], [-3.977, 5.498, 9.834], [0.945, 5.501, 9.843], [0.559, 12.872, 9.843], [1.108, 1.869, 9.9], [0.722, 9.241, 9.9], [-5.772, 7.511, 10.266], [1.063, 7.511, 10.266], [-2.896, 8.11, 10.394], [3.94, 8.11, 10.394], [4.297, 6.377, 10.743], [-2.539, 6.375, 10.749], [-2.757, 10.117, 10.797], [-2.371, 2.741, 10.789], [-4.677, 10.077, 10.835], [2.161, 10.099, 10.801], [-0.762, 9.486, 11.136], [-0.371, 2.108, 11.143], [0.558, 5.053, 11.579], [0.189, 12.414, 11.572], [-2.375, 11.804, 11.664], [-2.007, 4.423, 11.688], [5.617, 6.941, 12.296], [-1.223, 6.917, 12.345], [2.997, 6.339, 12.405], [-3.789, 6.292, 12.453], [-2.805, 9.223, 12.941], [3.98, 9.207, 12.877], [-5.757, 8.593, 13.339], [1.118, 8.766, 13.16], [-0.825, 8.626, 13.213], [-0.491, 1.227, 13.244], [-0.966, 12.369, 13.224], [-0.601, 4.981, 13.243], [-0.731, 10.626, 13.678], [-0.378, 3.208, 13.646], [-4.616, 11.134, 13.812], [2.267, 11.173, 13.996], [-4.283, 9.344, 14.134], [2.59, 9.348, 14.108], [2.812, 5.709, 14.057], [-4.027, 5.764, 14.135], [0.81, 5.69, 14.241], [0.46, 13.196, 14.178], [-2.512, 12.747, 14.321], [-2.058, 5.352, 14.548], [-0.843, 8.071, 14.906], [5.51, 8.058, 14.89], [-3.705, 7.553, 14.951], [2.713, 7.507, 14.916], [0.489, 15.035, 17.017], [-0.709, 12.527, 16.971], [4.437, 17.534, 16.916], [3.172, 15.051, 16.964], [-0.986, 17.461, 16.89], [-2.164, 14.999, 16.872], [-3.435, 12.504, 16.914], [1.743, 17.46, 16.717], [-2.493, 19.798, 16.686], [-3.79, 17.445, 16.731], [-4.971, 15.007, 16.912], [0.268, 19.838, 16.852], [1.992, 12.532, 16.984], [-6.492, 17.524, 16.895], [-1.307, 22.394, 16.844], [1.824, 15.922, 19.227], [0.603, 13.422, 19.239], [-0.643, 10.952, 19.229], [4.548, 15.877, 19.173], [0.332, 18.375, 19.159], [-0.908, 15.945, 19.233], [-2.153, 13.507, 19.166], [3.059, 18.366, 19.198], [-1.18, 20.834, 19.07], [-2.403, 18.422, 19.09], [-3.617, 15.921, 19.164], [1.562, 20.808, 19.171], [-3.88, 20.801, 19.194], [-5.112, 18.296, 19.208], [-6.356, 15.838, 19.124], [3.178, 16.757, 21.435], [1.94, 14.3, 21.435], [0.702, 11.843, 21.435], [-0.537, 9.386, 21.435], [1.683, 19.214, 21.435], [0.444, 16.757, 21.435], [-0.794, 14.3, 21.435], [-2.032, 11.843, 21.435], [0.187, 21.671, 21.435], [-1.051, 19.214, 21.435], [-2.29, 16.757, 21.435], [-3.528, 14.3, 21.435], [-2.547, 21.671, 21.435], [-3.786, 19.214, 21.435], [-5.024, 16.757, 21.435], [0.53, 15.119, 23.702], [-0.708, 12.662, 23.702], [4.503, 17.576, 23.702], [3.264, 15.119, 23.702], [-0.966, 17.576, 23.702], [-2.204, 15.119, 23.702], [-3.442, 12.662, 23.702], [1.769, 17.576, 23.702], [-2.461, 20.033, 23.702], [-3.7, 17.576, 23.702], [-4.938, 15.119, 23.702], [0.273, 20.033, 23.702], [2.026, 12.662, 23.702], [-6.434, 17.576, 23.702], [-1.223, 22.49, 23.702]]}, "structure_relaxed_by_DFT": {"cell_angstrom": [[6.449, 7.371, 0.0], [-7.221, 7.371, 0.0], [0.0, 0.0, 29.202]], "elements": ["O", "O", "O", "O", "O", "O", "O", "O", "Nb", "Nb", "Nb", "Nb", "O", "O", "O", "O", "Nb", "Nb", "Nb", "Nb", "O", "O", "O", "O", "O", "O", "O", "O", "O", "O", "O", "O", "O", "O", "O", "O", "Nb", "Nb", "Nb", "Nb", "O", "O", "O", "O", "Nb", "Nb", "Nb", "Nb", "O", "O", "O", "O", "O", "O", "O", "O", "O", "O", "O", "O", "O", "O", "O", "O", "Nb", "Nb", "Nb", "Nb", "O", "O", "O", "O", "Nb", "Nb", "Nb", "Nb", "O", "O", "O", "O", "O", "O", "O", "O", "Pt", "Pt", "Pt", "Pt", "Pt", "Pt", "Pt", "Pt", "Pt", "Pt", "Pt", "Pt", "Pt", "Pt", "Pt", "Pt", "Pt", "Pt", "Pt", "Pt", "Pt", "Pt", "Pt", "Pt", "Pt", "Pt", "Pt", "Pt", "Pt", "Pt", "Pt", "Pt", "Pt", "Pt", "Pt", "Pt", "Pt", "Pt", "Pt", "Pt", "Pt", "Pt", "Pt", "Pt", "Pt", "Pt", "Pt", "Pt", "Pt", "Pt", "Pt", "Pt", "Pt", "Pt", "Pt", "Pt", "Pt", "Pt", "Pt", "Pt"], "positions_angstrom": [[-4.644, 8.405, 5.5], [2.191, 8.405, 5.5], [-0.003, 7.089, 5.932], [-6.838, 7.089, 5.932], [0.567, 2.934, 6.226], [0.181, 10.305, 6.226], [-2.774, 10.184, 6.386], [-2.388, 2.813, 6.386], [-4.763, 10.003, 6.434], [2.073, 10.003, 6.434], [2.106, 6.618, 6.453], [-4.729, 6.618, 6.453], [2.406, 4.895, 5.97], [-4.43, 4.895, 5.97], [-1.462, 12.39, 7.196], [-1.076, 5.018, 7.196], [-1.288, 10.582, 7.415], [-0.902, 3.211, 7.415], [5.808, 6.946, 7.417], [-1.027, 6.946, 7.417], [3.912, 7.046, 7.075], [-2.923, 7.046, 7.075], [1.11, 6.429, 7.998], [-5.725, 6.429, 7.998], [-4.891, 9.398, 8.12], [1.944, 9.398, 8.12], [-0.643, 8.69, 8.31], [-0.257, 1.318, 8.31], [0.539, 3.811, 9.027], [0.153, 11.182, 9.027], [-2.437, 10.53, 9.089], [-2.051, 3.158, 9.089], [-1.478, 13.545, 9.51], [-1.092, 6.174, 9.51], [2.858, 5.498, 9.834], [-3.977, 5.498, 9.834], [0.945, 5.501, 9.843], [0.559, 12.872, 9.843], [1.108, 1.869, 9.9], [0.722, 9.241, 9.9], [-5.772, 7.511, 10.266], [1.063, 7.511, 10.266], [-2.896, 8.11, 10.394], [3.94, 8.11, 10.394], [4.296, 6.383, 10.75], [-2.541, 6.38, 10.763], [-2.763, 10.12, 10.811], [-2.38, 2.75, 10.801], [-4.685, 10.085, 10.832], [2.152, 10.113, 10.796], [-0.76, 9.496, 11.116], [-0.368, 2.116, 11.124], [0.566, 5.071, 11.584], [0.187, 12.414, 11.568], [-2.375, 11.807, 11.644], [-2.0, 4.426, 11.666], [5.621, 6.932, 12.26], [-1.213, 6.913, 12.313], [2.991, 6.374, 12.38], [-3.801, 6.319, 12.41], [-2.789, 9.252, 12.909], [3.991, 9.235, 12.831], [-5.768, 8.607, 13.318], [1.109, 8.788, 13.124], [-0.825, 8.629, 13.186], [-0.487, 1.229, 13.209], [-0.964, 12.374, 13.224], [-0.598, 4.985, 13.257], [-0.73, 10.633, 13.676], [-0.385, 3.206, 13.639], [-4.629, 11.17, 13.72], [2.24, 11.21, 13.909], [-4.302, 9.398, 14.111], [2.589, 9.403, 14.073], [2.81, 5.736, 14.036], [-4.048, 5.796, 14.109], [0.807, 5.659, 14.301], [0.432, 13.242, 14.161], [-2.52, 12.757, 14.282], [-2.077, 5.364, 14.461], [-0.839, 8.026, 14.851], [5.492, 8.026, 14.82], [-3.677, 7.585, 14.863], [2.668, 7.535, 14.857], [0.487, 14.994, 16.957], [-0.724, 12.53, 16.919], [4.434, 17.535, 16.875], [3.181, 15.022, 16.893], [-1.015, 17.481, 16.843], [-2.176, 15.018, 16.823], [-3.463, 12.51, 16.836], [1.736, 17.423, 16.639], [-2.517, 19.816, 16.711], [-3.816, 17.429, 16.643], [-4.964, 14.971, 16.86], [0.244, 19.846, 16.772], [1.982, 12.523, 16.877], [-6.504, 17.518, 16.851], [-1.302, 22.429, 16.804], [1.832, 15.928, 19.144], [0.611, 13.418, 19.158], [-0.64, 10.949, 19.152], [4.558, 15.868, 19.106], [0.344, 18.366, 19.076], [-0.903, 15.925, 19.148], [-2.152, 13.473, 19.098], [3.051, 18.358, 19.114], [-1.165, 20.799, 19.023], [-2.415, 18.377, 19.038], [-3.613, 15.906, 19.09], [1.567, 20.805, 19.099], [-3.876, 20.789, 19.107], [-5.112, 18.3, 19.121], [-6.356, 15.841, 19.072], [3.184, 16.75, 21.342], [1.946, 14.293, 21.342], [0.707, 11.836, 21.342], [-0.531, 9.379, 21.342], [1.688, 19.208, 21.342], [0.45, 16.75, 21.342], [-0.789, 14.293, 21.342], [-2.027, 11.836, 21.342], [0.192, 21.665, 21.342], [-1.046, 19.208, 21.342], [-2.284, 16.75, 21.342], [-3.523, 14.293, 21.342], [-2.542, 21.665, 21.342], [-3.78, 19.208, 21.342], [-5.018, 16.75, 21.342], [0.536, 15.112, 23.608], [-0.703, 12.655, 23.608], [4.508, 17.569, 23.608], [3.27, 15.112, 23.608], [-0.96, 17.569, 23.608], [-2.199, 15.112, 23.608], [-3.437, 12.655, 23.608], [1.774, 17.569, 23.608], [-2.456, 20.027, 23.608], [-3.694, 17.569, 23.608], [-4.933, 15.112, 23.608], [0.278, 20.027, 23.608], [2.031, 12.655, 23.608], [-6.428, 17.569, 23.608], [-1.218, 22.484, 23.608]]}, "run_times": ["search of a film's placings with PET-MAD (144 atoms): 198 s on 16 vCPUs (AMD EPYC).", "r²SCAN+rVV10 relaxation of a slab, 5 runs (60 to 144 atoms): 75 to 703 s each on 16 vCPUs (AMD EPYC, Intel Xeon).", "r²SCAN+rVV10 levels of a slab (144 atoms): 111 s on 16 vCPUs (AMD EPYC)."]}